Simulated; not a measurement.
{"formula": "C5H6N3NaO7", "space_group": "P2_1/m", "property": "surface energy and band edges", "of": {"face": "(1 0 0)", "termination": "2 H, with H2O4 at 0.13 Å beneath it as cut"}, "method": {"name": "r²SCAN+rVV10 on a slab, with HSE06 for the band edges that are marked so", "program": "dft", "known_error": "In our tests on ten faces, ionisation energies were on average 0.4 eV off in HSE06 and 0.8 in r²SCAN, and up to 1.1 and 1.7 too low (MgO), and seven faces' affinities 0.3 and 0.4 eV off on average, and up to 0.9 and 1.2; the surface energy is untested."}, "notes": ["The band edges are the crystal's own, and leave out the face's states in the gap.", "Layers, chains or molecules can stay where the learned potential left them, with forces under the limit, so the outer atoms' moves are unsure.", "The slab is bare and stoichiometric. A learned potential (PET-OMat) chose its cut and starting positions, from which r²SCAN+rVV10 relaxed it, with its middle held. A reconstruction may have been missed.", "The remaining notes are on the crystal's structure and ground state.", "The gap in r²SCAN+rVV10 is typically 20 to 30% too narrow, by our tests."], "caution": "Some of these results are doubtful; see the notes after them.", "structure": {"cell": {"a": 3.493, "b": 13.997, "c": 8.88, "beta": 103.92}, "sites": [["Na", "2e", 0.0243, 0.25, 0.3265], ["C", "2e", 0.3023, 0.25, 0.7515], ["C", "4f", 0.194, 0.1689, 0.9878], ["C", "4f", 0.2605, 0.1647, 0.8403], ["O", "2e", 0.3603, 0.25, 0.6191], ["O", "4f", 0.1902, 0.0017, 0.8471], ["O", "4f", 0.4271, 0.6428, 0.6109], ["O", "4f", 0.4175, 0.061, 0.662], ["N", "2e", 0.1612, 0.25, 0.0629], ["N", "4f", 0.2899, 0.0707, 0.7796], ["H", "4f", 0.1724, 0.1027, 0.0484], ["H", "4f", 0.4594, 0.6477, 0.5055], ["H", "4f", 0.419, 0.5748, 0.6311]], "relaxed_in": "r²SCAN+rVV10", "starting_structure": "a measured one from the Crystallography Open Database", "slab": {"atoms": 264, "thickness_A": 20.3, "surface_cell": {"a": 8.88, "b": 14.0, "gamma": 90.0}}}, "values": {"surface_energy_J_per_m2": 0.24, "ionisation_energy_eV": 6.15, "electron_affinity_eV": 3.89, "ionisation_energy_hse06_eV": 6.77, "electron_affinity_hse06_eV": 3.5, "gap_at_face_eV": 1.99, "filled_surface_states_above_valence_top_eV": 0.27, "tensile_surface_stress_averaged_over_directions_N_per_m": 0.3, "outer_atoms_move_out_from_slab_middle_A": {"H": 0.49}}, "ground_state": {"method": "r²SCAN+rVV10", "program": "dft", "energy_above_hull_meV_per_atom": 450, "magnetic_order": "none"}, "notes_on_the_results": {"notes": ["The cut breaks 3.2 Na–O (2.39 Å) bonds per nm², besides 3.2 H···O (2.00 Å) hydrogen bonds, for the two new faces together.", "Another cut of this face, which the learned potential puts about as low or lower, wasn't calculated to the end or failed a check.", "The remaining notes are on the crystal's structure and ground state.", "Its volume ends 8% smaller than in the measured structure from which it began. The calculation leaves out thermal and zero-point expansion."]}, "run_times": {"this_property": ["The learned potential PET-OMat, first guess at the structure, which DFT may not use (44 atoms): 18 s on 4 vCPUs (AMD EPYC).", "The learned potential PET-OMat, screening and relaxations of candidate slabs, 5 runs: from 10 s (at most 128 atoms) to 29 min (at most 200 atoms, 10 faces) on 16 vCPUs (AMD EPYC), summing to 55 min.", "r²SCAN+rVV10 relaxation in a fixed cell, 7 runs (cell with vacuum): from 33 s (88 atoms, 5 k-points, 9 steps) to 2.7 min (176 atoms, 4 k-points, 18 steps) on 16 vCPUs (AMD EPYC), summing to 13 min.", "r²SCAN+rVV10 single point, 13 runs: from 8 s (44 atoms, 48 k-points) to 95 s (264 atoms, 6 k-points, cell with vacuum) on 16 vCPUs (AMD EPYC), summing to 7.8 min.", "r²SCAN+rVV10 single point with band energies, 5 runs: from 8 s (44 atoms, 20 k-points, bands at 1 k-point) to 2.9 min (264 atoms, 6 k-points, bands at 14 k-points, cell with vacuum) on 16 vCPUs (AMD EPYC), summing to 6.5 min.", "HSE06 single point with band energies (44 atoms, 24 k-points, bands at 3 k-points): 35 s on 16 vCPUs (AMD EPYC).", "HSE06 single point, 3 runs (cell with vacuum): from 74 s (88 atoms, 4 k-points) to 2.0 min (176 atoms, 2 k-points) on 16 vCPUs (AMD EPYC), summing to 5.2 min.", "Together these used 24 vCPU-hours.", "These runs were for 4 cuts of its faces together."]}}